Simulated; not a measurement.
{"formula": "K2Ba(NO2)4", "space_group": "C2/m", "property": "refractive index and optical absorption", "method": {"name": "r²SCAN by independent particles, moved to HSE06's gap, without excitons, local fields, phonons or spin–orbit coupling", "program": "dft", "known_error": "In our tests on 54 crystals with direct gaps over 1.2 eV, it missed the refractive index measured below the gap by 3% on average, while Abbe numbers were about a quarter too high, and absorption near the edge was often only half the measured."}, "notes": ["Local fields, which are strong in a molecule or a molecular ion, would lower the index most along its bonds, and can halve the birefringence.", "The nitrite ion also absorbs light near 3.5 eV, by an excitation within the ion, which a band gap leaves out (in water at 354 nm: Holliman et al., 2017, Sci. Rep. 7, 11105).", "Coordinates of k are in the reciprocal axes of the conventional cell.", "The remaining notes are on the crystal's structure and ground state.", "The gap in r²SCAN is typically 20 to 30% too narrow, by our tests."], "values": {"refractive_index_at_long_wavelengths": 1.62, "electronic_permittivity": 2.63, "refractive_index_at_589_nm": 1.65, "refractive_index_at_589_nm_by_polarisation": {"perpendicular to the ab plane": 1.56, "along a": 1.59, "along b": 1.78}, "birefringence_at_long_wavelengths": 0.209, "birefringence_at_589_nm": 0.221, "abbe_number": 34, "onset_of_direct_absorption_at_1_per_μm_eV": 4.25, "onset_above_band_gap_eV": 0.1, "onset_of_direct_absorption_at_10_per_μm_eV": 4.57, "direct_absorption_at_589_nm_per_μm": 0, "efficiency_of_an_ideal_solar_cell_0.5_μm_thick_by_direct_absorption_percent": 0.0}, "structure": {"cell": {"a": 13.04, "b": 12.375, "c": 13.016, "beta": 119.98}, "sites": [["K", "8j", 0.1588, 0.2495, 0.3351], ["K", "8j", 0.1757, 0.2482, 0.8347], ["Ba", "2a", 0, 0, 0], ["Ba", "2b", 0, 0.5, 0], ["Ba", "2c", 0, 0, 0.5], ["Ba", "2d", 0, 0.5, 0.5], ["N", "4g", 0, 0.2686, 0], ["N", "4h", 0, 0.2686, 0.5], ["N", "4i", 0.0079, 0, 0.7665], ["N", "4i", 0.2301, 0, 0.4954], ["N", "4i", 0.2332, 0, 0.0023], ["N", "4i", 0.2431, 0, 0.7298], ["N", "4i", 0.26, 0, 0.2653], ["N", "4i", 0.4896, 0, 0.231], ["O", "8j", 0.0078, 0.0856, 0.7144], ["O", "8j", 0.013, 0.4144, 0.7184], ["O", "8j", 0.0384, 0.2147, 0.9446], ["O", "8j", 0.0939, 0.2147, 0.5539], ["O", "8j", 0.2039, 0.4144, 0.2196], ["O", "8j", 0.208, 0.0856, 0.2133], ["O", "8j", 0.2148, 0.4144, 0.9973], ["O", "8j", 0.2182, 0.4144, 0.5047]], "relaxed_in": "r²SCAN", "starting_structure": "a calculated one from the Materials Project"}, "ground_state": {"method": "r²SCAN", "program": "dft", "energy_above_hull_meV_per_atom": 69, "magnetic_order": "none"}, "notes_on_the_results": {"notes": ["Every transition is moved up by 1.51 eV, which makes the least direct gap 4.16 eV, as in HSE06. That is also its band gap.", "The transition across r²SCAN's least direct gap, at the zone-boundary point k = (0, 1, 0), is forbidden or nearly so: its Kane energy 2|p|²/m is under 0.01 eV. The first transition at that point whose mean Kane energy is 1 eV or more lies 2.37 eV higher.", "The polarisations' onsets lie close together: their spread, from where one reaches 1 per μm to where all do, is 0.08 eV.", "Up to 11 eV, the mean ε₂, smoothed by 0.1 eV, has peaks of 0.89 at 4.7 eV, 0.44 at 5.7 eV, 4.9 at 6.8 eV and 2.2 at 10.4 eV.", "The onsets share the error of HSE06's gap. In our tests on crystals other than halides to which it gave 4 to 6 eV, HSE06 missed 14 measured band gaps by 0.4 eV on average, nearly always too narrow, and 28 edges of absorption by as much, either way."]}, "run_times": {"this_property": ["HSE06 single point with band energies (60 atoms, 12 k-points, bands at 4 k-points): 40 s on 32 vCPUs (AMD EPYC).", "r²SCAN single point with independent-particle optics (60 atoms, 32 k-points, 401 bands, k·p interpolation between the k-points): 93 s on 16 vCPUs (Intel Xeon).", "r²SCAN single point with independent-particle optics (60 atoms, 32 k-points, 1 k-point for the optics, 116 empty bands): 76 s on 16 vCPUs (Intel Xeon).", "Together these used 66 vCPU-minutes."]}}